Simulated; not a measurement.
{"formula": "BeF2", "space_group": "P4_12_12", "property": "lattice thermal conductivity", "of": {"temperature_K": 600}, "method": {"name": "the phonons' Boltzmann equation with three-phonon, four-phonon and isotope scattering, and wave-like tunnelling between branches, on forces from r²SCAN", "program": "The DFT code, phono3py 4.13 and FourPhonon 1.3, with our own scripts for the force constants", "known_error": "In our tests near 300 K, some in PBEsol, crystals that were too anharmonic for this method or had imaginary modes came out at 0.3 to 4 times the measured value."}, "notes": ["Wavevectors q are in the reciprocal axes of the conventional cell.", "The remaining notes are on the crystal's structure and ground state.", "The gap of a halide in r²SCAN is typically 25 to 35% too narrow, by our tests."], "caution": "Some of these results are doubtful; see the notes after them.", "structure": {"cell": {"a": 4.695, "c": 6.354}, "sites": [["Be", "4a", 0.1845, 0.1845, 0], ["F", "8b", 0.132, 0.7669, 0.4431]], "relaxed_in": "r²SCAN", "starting_structure": "a calculated one from the Materials Cloud three-dimensional crystals database, as copied in the data set Massive Atomic Diversity"}, "values": {"conductivity_W_per_m_K": null}, "ground_state": {"method": "r²SCAN", "program": "dft", "energy_above_hull_meV_per_atom": 6, "magnetic_order": "none"}, "notes_on_the_results": {"notes": ["The conductivity isn't settled, since the calculation gives its phonons a mean width of 19.2% of their frequencies, counting none as over 100%, which is too wide for the method, whose limit is 8%. That width may be the method's error, since the crystal has stiff bonds, with phonons up to 992 cm⁻¹, and where such bonds swing, as in a molecular ion, this method can overstate four-phonon scattering. Without four-phonon scattering, whose calculated rates are unsure once they are so high, the mean width would be 6.1%. The fitted force constants give no imaginary phonon.", "The solution itself came to 1.83 W/(m K), as a mean over directions. That and the figures below may be far off, and count as no values. In our tests, crystals that were too anharmonic mostly came out at 0.4 to 0.9 times their measured conductivities, but CuI at 4 times. The force constants were fitted to the forces in 118 randomly displaced supercells, with Born charges found by perturbation theory with r²SCAN.", "By direction, the solution came to 1.95 W/(m K) in the plane of a and b, and 1.58 along c.", "The heat capacity is 3.11 MJ/(m³ K). In displacements as large as classical thermal motion's, the cubic forces are 25% of the harmonic ones. The strongest bonds set that figure, which says little of a loosely held atom. Over all the modes, most of which carry little heat, the phonons' widths are on average 19.2% of their frequencies, and would be 6.1% without four-phonon scattering. Four-phonon collisions make 46% of the scattering of those that carry the heat.", "Half of the heat is carried by phonons below 270 cm⁻¹, and nine tenths below 593, in a spectrum that reaches 992 and whose widest gap runs from 698 to 765. Half is carried by free paths of over 0.59 nm, in modes that hold 16% of the heat capacity. Half is carried by phonons that are faster than 2.6 km/s, and half by those that live longer than 0.23 ps. These medians follow whichever modes still carry the heat, so more scattering can raise them.", "By frequency, in steps of 100 cm⁻¹ from zero, the shares of the heat are 22, 18, 13, 20, 11, 8, 4, 0 and 3%, with 2% above 900. By branch, counted from the lowest at each wavevector, the first 6 carry 5, 6, 7, 4, 4 and 4%, and the other 30 together 70%.", "These are the 8 modes with the largest shares of the heat on this mesh of 847 wavevectors, each with its number of equivalent wavevectors, its frequency, speed and lifetime, and their joint share: branch 1 at q = (1/11, 0, 0), ×4, 17 cm⁻¹, 2.6 km/s, 7.1 ps, 1.4%; branch 2 at q = (0, 0, 1/7), ×2, 29 cm⁻¹, 3.6 km/s, 2.2 ps, 0.5%; branch 3 at q = (1/11, 1/11, 0), ×4, 36 cm⁻¹, 3.9 km/s, 1.1 ps, 0.4%; branch 1 at q = (0, 0, 1/7), ×2, 24 cm⁻¹, 3.2 km/s, 2.2 ps, 0.4%; branch 2 at q = (1/11, 0, 0), ×4, 24 cm⁻¹, 3.3 km/s, 1.2 ps, 0.4%; branch 3 at q = (2/11, 1/11, 0), ×8, 52 cm⁻¹, 3.4 km/s, 0.79 ps, 0.4%; branch 1 at q = (1/11, 0, 1/7), ×8, 23 cm⁻¹, 2.4 km/s, 1.1 ps, 0.4%; branch 4 at q = (5/11, 1/11, 3/7), ×16, 58 cm⁻¹, 3.6 km/s, 0.35 ps, 0.4%. The modes nearest Γ also stand for the longer waves that the mesh misses, so their shares, and those of the lowest frequencies, depend on the mesh. The four-phonon rates are sampled at random, so the lifetime and share of a mode that is scattered mostly that way can be far off.", "It would be 76% higher without four-phonon scattering, the same with one isotope of each element, and the same by relaxation times, which treat every collision as resisting the flow. Tunnelling between modes gives 56% of it, or 1.0 W/(m K), which is left out of the shares of the heat above. In grains of 100 nm, whose walls scatter every phonon, it is 1.82 W/(m K), or 99% as much. That includes 1.0 W/(m K) of tunnelling, which was calculated again with the walls' scattering added to the modes' widths. Of the heat in those grains, tunnelling aside, half is carried below 272 cm⁻¹ and nine tenths below 593, and the lowest three branches carry 17%. With tunnelling, the conductivity within such a grain is 1.94 W/(m K) along a, 1.94 along b and 1.58 along c. Tunnelling isn't calculated again for the mean values without four-phonon scattering and with one isotope of each element, but is held at 1.0 W/(m K).", "By the fitted force constants, the lowest optical mode at Γ is 35 cm⁻¹, moving the atoms mostly perpendicular to c, with 99% of its kinetic energy on F; and the lowest mode of the waves that double the cell, at R, is 38 cm⁻¹, moving the atoms mostly perpendicular to c, with 91% of its kinetic energy on F. Under 40 cm⁻¹ the fit can be off by tens of cm⁻¹, and can hide a weak instability. A mode can be low because its atoms are heavy, so these shares needn't show which atom is held most loosely.", "At 600 K its phonons are strongly damped. Heat then also shifts their frequencies, which is left out, and can change the value by a third or more. The widths and the four-phonon share may be too high, and the conductivity too low, since the crystal has stiff bonds, with phonons up to 992 cm⁻¹, and where such bonds swing, as in a molecular ion, this method can overstate four-phonon scattering.", "A separate calculation of its harmonic spectrum, by frozen waves, found no imaginary mode at its own wavevectors.", "The remaining notes are on the crystal's structure and ground state.", "The crystal lies 6 meV per atom above another structure of this formula, a measured one (COD 4324085) in space group P3_121."]}, "run_times": {"this_property": ["Drawing of randomly displaced supercells: 2 s on 4 vCPUs (Intel Xeon).", "r²SCAN single point, 26 runs: from 4 s to 16 s (both of those: 60 atoms, 2×2×2 k-mesh) on 16 vCPUs, summing to 4.5 min.", "r²SCAN single point, 96 runs: from 10 s (36 atoms, 2×2×2 k-mesh) to 31 s (60 atoms, 6 k-points) on 4 vCPUs (Intel Xeon), summing to 30 min.", "r²SCAN DFPT permittivity and Born charges with their ground state (12 atoms, 64 k-points, further k-points of its own for the field's response): 16 s on 4 vCPUs (Intel Xeon).", "phono3py and FourPhonon, phonon Boltzmann transport with three-phonon scattering and randomly sampled four-phonon processes, after a fit of force constants to given forces (12 atoms, 847 three-phonon q-points): 3.6 min on 16 vCPUs (Intel Xeon).", "Together these used 4.2 vCPU-hours."]}}